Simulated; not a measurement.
{"formula": "ZrTa2Mo", "space_group": "Immm", "property": "relaxed structure and formation energy", "method": {"name": "r²SCAN", "program": "dft", "known_error": "On alloys and other crystals with few anions or none in our tests, it missed measured formation enthalpies by 0.05 eV per atom and volumes by 1.5% on average. Its competing phases and elements may have used any of our builds. Put on one zero, their energies agreed within 0.13 meV per atom in nine of ten, but about one magnetic run in fifty ended in another state."}, "notes": ["A learned potential took the relaxation's first steps, and DFT finished it. No distortion of lower symmetry was looked for, except any that an order of spins or orbitals brings, so the crystal may be unstable against one.", "The values with spin–orbit coupling rest on a further run, with no atom moved. All the others leave it out.", "The hull is built from a list of measured and predicted phases of these elements, in the same method. Most of those were relaxed by a learned potential and then loosely by DFT, which in a few left the potential's cell as it was.", "In our tests the cohesive energies of 22 transition metals missed by 0.4 eV per atom on average, and a compound carries its elements' errors in proportion.", "The states at the Fermi level are averaged over about 0.1 eV.", "The formation energy is relative to ω-Zr (lower in r²SCAN than its usual form), bcc Ta and bcc Mo.", "Our list of phases has no other structure of this formula, so none was compared."], "structure": {"cell": {"a": 3.278, "b": 4.763, "c": 9.463}, "sites": [["Zr", "2a", 0, 0, 0], ["Ta", "4j", 0.5, 0, 0.2692], ["Mo", "2c", 0.5, 0.5, 0]], "relaxed_in": "r²SCAN", "before_relaxation": {"source": "a calculated one from the Alexandria database", "space_group": "Immm", "cell": {"a": 3.291, "b": 4.769, "c": 9.495}, "sites": [["Zr", "2a", 0, 0, 0], ["Ta", "4j", 0.5, 0, 0.2679], ["Mo", "2c", 0.5, 0.5, 0]]}}, "values": {"formation_energy_eV_per_atom": -0.017, "energy_above_hull_meV_per_atom": 101, "cohesive_energy_eV_per_atom": 6.83, "band_gap_eV": 0.0, "states_at_fermi_level_per_eV_per_atom": 0.96, "unenhanced_sommerfeld_coefficient_mJ_per_K2_per_mol_of_atoms": 2.26, "density_g_per_cm3": 12.34, "volume_Å3_per_atom": 18.47, "magnetic_order": "none", "formation_energy_with_spin_orbit_eV_per_atom": -0.019, "band_gap_with_spin_orbit_eV": 0.0, "states_at_fermi_level_with_spin_orbit_per_eV_per_atom": 0.99, "dimensions_of_bonding": 3, "is_polar": false, "nearest_neighbours_Å": {"Ta–Mo": 2.73, "Zr–Mo": 2.89}, "neighbours": {"Zr": "4 Mo at 2.89 Å, 8 Ta (4 at 3.03 and 4 at 3.23 Å) and 2 Zr at 3.28 Å", "Ta": "4 Mo (2 at 2.73 and 2 at 3.49 Å), 6 Ta (4 at 2.91 and 2 at 3.28 Å) and 4 Zr (2 at 3.03 and 2 at 3.23 Å)", "Mo": "8 Ta (4 at 2.73 and 4 at 3.49 Å), 4 Zr at 2.89 Å and 2 Mo at 3.28 Å"}, "lowest_mixture_of_other_formulas": [{"formula": "Ta2Mo", "space_group": "I4/mmm", "share_of_atoms": 0.75, "formation_energy_eV_per_atom": -0.158, "structure_is_from": "Alexandria"}, {"formula": "Zr", "share_of_atoms": 0.25}], "energy_above_that_mixture_meV_per_atom": 101}, "notes_on_the_results": {"notes": ["No lower state came from starting with parallel or opposed spins."]}, "run_times": {"relaxation_and_ground_state": ["The learned potential PET-MAD, first guess at the structure, which DFT may not use (4 atoms): 14 s on 4 vCPUs (Intel Xeon).", "r²SCAN single point, 16 runs: from 5 s (4 atoms, 480 k-points, light settings) to 28 s (8 atoms, 240 k-points, spin-polarised, light settings) on 4 vCPUs, summing to 3.9 min.", "r²SCAN relaxation (4 atoms, 480 k-points, 6 steps): 14 s on 4 vCPUs (Intel Xeon).", "r²SCAN relaxation (4 atoms, 2,880 k-points, 7 steps): 15 s on 16 vCPUs (Intel Xeon).", "r²SCAN single point with band energies (4 atoms, 648 k-points, bands at 438 k-points): 14 s on 4 vCPUs (Intel Xeon).", "r²SCAN single point with density of states (4 atoms, 2,000 k-points): 20 s on 4 vCPUs (AMD EPYC).", "r²SCAN+SOC single point with density of states (4 atoms, 2,000 k-points): 30 s on 16 vCPUs (Intel Xeon).", "Together these used 32 vCPU-minutes."]}}